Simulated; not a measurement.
{"formula": "PbCrOsO6", "space_group": "P312", "property": "refractive index and optical absorption", "method": {"name": "r²SCAN by independent particles, moved to HSE06's gap, without excitons, local fields, phonons or spin–orbit coupling", "program": "dft", "known_error": "In our test on PbTe, whose gap spin–orbit coupling nearly closes, this method falsely made it a solar cell of 28% efficiency."}, "notes": ["Spin–orbit coupling, which is left out, may change the gap and this spectrum.", "The onsets share the error of HSE06's gap. In our tests on 44 magnetic insulators of 3d metals, HSE06 missed the measured gap, mostly an edge of absorption, by 0.7 eV on average, and was usually too wide.", "The remaining notes are on the crystal's structure and ground state.", "The ground state's two gaps alone don't show whether spin–orbit coupling has inverted the bands.", "The magnetic orders were compared without spin–orbit coupling, which is strong on Os, and can change which is lowest.", "r²SCAN can choose the wrong magnetic order, or give one to a crystal that really has none."], "caution": "Some of these results are doubtful; see the notes after them.", "values": {"refractive_index_at_long_wavelengths": 3.94, "electronic_permittivity": 15.5, "refractive_index_at_589_nm": 2.25, "refractive_index_at_589_nm_by_polarisation": {"across c": 1.54, "along c": 3.29}, "birefringence_at_long_wavelengths": 1.137, "birefringence_at_589_nm": 1.747, "abbe_number": null, "onset_of_direct_absorption_at_1_per_μm_eV": 0.74, "onset_above_band_gap_eV": 0.02, "onset_of_direct_absorption_at_10_per_μm_eV": 0.97, "direct_absorption_at_589_nm_per_μm": 20, "efficiency_of_an_ideal_solar_cell_0.5_μm_thick_by_direct_absorption_percent": 23.6}, "structure": {"cell": {"a": 5.142, "c": 5.17}, "sites": [["Pb", "1a", 0, 0, 0], ["Cr", "1d", "1/3", "2/3", 0.5], ["Os", "1f", "2/3", "1/3", 0.5], ["O", "6l", 0.3895, 0.0042, 0.7055]], "relaxed_in": "r²SCAN", "starting_structure": "a calculated one from the Alexandria database"}, "ground_state": {"method": "r²SCAN", "program": "dft", "energy_above_hull_meV_per_atom": 47, "magnetic_order": "antiferromagnetic"}, "notes_on_the_results": {"notes": ["Spin–orbit coupling takes much of r²SCAN's gap, so this spectrum, which lacks it, may be far from the real one.", "Every transition is moved up by 0.58 eV, which makes the least direct gap 0.74 eV, as in HSE06. The band gap in HSE06 is 0.72 eV, and without phonons nothing is absorbed between the two.", "The transition across r²SCAN's least direct gap is weak: its Kane energy 2|p|²/m is 0.05 eV, as a mean over polarisations (0.08 across c and 0.00 along c). The first transition at that point whose mean Kane energy is 1 eV or more lies 3.04 eV higher.", "Some polarisation reaches 1 per μm at 0.74 eV, and at 0.98 eV all of them do, a spread of 0.24 eV. By axis, it is first reached at 0.74 eV across c and 0.98 eV along c.", "Up to 8 eV, the mean ε₂, smoothed by 0.1 eV, has peaks of 25 at 1.2 eV, 7.7 at 2.4 eV, 4.4 at 3.3 eV and 7.2 at 4.0 eV.", "Light of 589 nm lies above the direct gap, so the index there is the real part of a complex one, which we haven't tested and which can change fast with the wavelength. The mean index doesn't rise from 656 nm to 486, where it is 2.26 and 1.97, so it has no Abbe number.", "Sunlight (AM1.5G) offers 59.7 mA/cm² above the band gap of 0.72 eV, of which a film 500 nm thick on a mirror, with no reflection at its front, absorbs 58.1. With only the radiative loss of a perfect absorber with that gap, a film's efficiency would be 23.6%. That is as uncertain as the absorption near the edge.", "The shift exceeds the gap that it corrects, so the strength of the absorption near the edge is uncertain. Where that absorption is strong, the index is uncertain too, even at long wavelengths. In a magnet one shift for all transitions is crude, and those within an ion's own shell, which colour many such crystals, are missing. With Pb, spin–orbit coupling could lower the edge by anything from almost nothing to about 1.2 eV, and no value from this spectrum is corrected for that. If p, d or f levels of Pb and Os form a band edge, spin–orbit coupling mixes them, which can brighten a weak or forbidden transition, though not one that parity forbids, and can shrink the spread between polarisations.", "HSE06 can hold up moments and open a false gap in a compound of a 4d or 5d metal that is really a metal, as many ruthenates and molybdates are.", "The remaining notes are on the crystal's structure and ground state.", "Without a U, the gap in r²SCAN of a compound with moments on an open d shell can be several times too narrow."]}, "run_times": {"this_property": ["HSE06 single point with band energies, 3 runs (18 atoms, 32 k-points, spin-polarised): from 55 s (bands at 6 k-points) to 3.0 min (bands at 10 k-points) on 16 vCPUs, summing to 4.8 min.", "PBEsol+U single point, 8 runs (18 atoms, 12 k-points, spin-polarised): 8 to 14 s each on 4 vCPUs (Intel Xeon), summing to 93 s.", "PBEsol+U search for the lowest filling of the orbitals (18 atoms, 12 k-points, spin-polarised, light settings): 19 s on 4 vCPUs (Intel Xeon).", "r²SCAN single point with independent-particle optics (18 atoms, 500 k-points, 153 bands, k·p interpolation between the k-points, spin-polarised): 53 s on 16 vCPUs (AMD EPYC).", "r²SCAN single point with independent-particle optics (18 atoms, 500 k-points, 1 k-point for the optics, 41 empty bands, spin-polarised): 68 s on 16 vCPUs (Intel Xeon).", "Together these used 1.9 vCPU-hours."]}}